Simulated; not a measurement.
{"material": "ZrO2 with La on 12.5% of the cation sites and W on 6.25% of the cation sites, stress-free", "series": ["Fluorite oxides with 4 La on cation sites and 2 W on cation sites, in a cell of 32 formula units, stress-free: the host changes", "ZrO2 with 4 X on cation sites and 2 W on cation sites, in a cell of 32 formula units, stress-free: the element X changes", "ZrO2 with 2n La on cation sites and n W on cation sites, in a cell of 32 formula units, stress-free: the number n changes"], "method": "Plane-wave PAW DFT in our DFT code, with static nuclei, in a neutral periodic cell of 32 formula units, Zr26La4W2O64. Structures were searched with the learned potential PET-MAD, which also proposed the steps, and relaxed on r²SCAN+rVV10's forces at the k-point (¼, ¼, ¼). Values in r²SCAN, PBEsol and LDA are each relaxed again in that functional, on its own lattice, and HSE06's are single points on the r²SCAN+rVV10 structures. Energies, gaps and charges are taken on four k-points that include Γ, after a search for lower electronic states, which also tries spin in the main method, and in the others if the gap is narrow. A gap is between the last filled and the first empty level there, a defect's included. The smooth cutoff is centred at 570 eV, or 510 eV in HSE06. The cell's edges are free and its angles held, but for the monoclinic phase's own. The polar phase's long axis is a, its polar and spacer layers alternate along b, and its polar axis is c. Space groups are those of the pure oxides. Each phase was tested for a plateau by relaxing its atoms further, towards 0.001 eV/Å, and then its cell if they moved, and any fall of over 0.5 meV per formula unit was kept. The cations are in one fixed quasi-random arrangement. Coordinations are Hoppe's effective ones, with their weighted bond lengths. The search for the tetragonal phase leans against forms in which Hf and Zr lose their eighth bond, and of two searches for a sevenfold phase, one that keeps it whole is preferred to one that half collapses. Two cells' levels are lined up by the mean electrostatic potential at their O atoms. There is no vibrational, surface or interface energy.", "known_errors": ["The checks against measurements give mean differences, for r²SCAN+rVV10 unless another method is named. Our marks were set beforehand. A value's is in brackets, and changes between compositions or stresses have to be within 50% of their size, with 80% going the right way.", "The polar phase's lattice constants, against measured ones of HfO2 with Ce, Y or Zr and of ZrO2: 0.6% off on 16 values (mark 1%). This met our marks.", "The HSE06 gap, against a film of Hf0.5Zr0.5O2: 6% too high on 1 value (mark 10%). This met our marks.", "The tetragonal phase's energy over the monoclinic's at 0 K, against the heats of that change in hot HfO2 and ZrO2: 28% too high on 2 values (mark 30%); the change is 98% off. This missed our marks.", "Whether the dopants with which one lab found a high remanent polarisation (Y, La, Sr, Ba, Nd, Sm and Er) favour polar over monoclinic HfO2, at 6.25%, more than those with a low one (Al, Ga, In, Mg, Co and Ni): 42 of 42 pairs go the right way. This met our marks. The order within either group wasn't tested.", "Which way HfO2's phases move with more Y, Sr, Ba, Mg or Ce, against experiment: 5 of 6 go the right way. This met our marks. The wrong one is Mg's.", "Other dopants weren't checked, nor the effects of vacancies or strain.", "VASP's r²SCAN+rVV10 differs by 6% on 23 energies (of 36 meV per formula unit on average).", "In undoped crystals, on 33 energies (of 47 meV per formula unit on average), the differences from the RPA are 6% for r²SCAN+rVV10, 33% for r²SCAN, 13% for PBEsol, 35% for LDA and 50% for HSE06.", "A doped cell's stress-free phases are searched twice, the second time harder. So a lower form may remain.", "Another quasi-random arrangement of the dopants changed 84 energies between phases by 24% on average, and 28 meV per formula unit at most."], "doubts": ["Some of these results are doubtful; see the notes after them."], "energy_over_the_polar_phase_meV_per_formula_unit": {"monoclinic (P2₁/c)": {"r²SCAN+rVV10": -27.5, "r²SCAN": -43.7, "PBEsol": -35.4, "LDA": -18.4, "HSE06": -56.9, "methods_agree_on_the_sign": "yes"}, "antipolar orthorhombic (Pbca)": {"r²SCAN+rVV10": 0.1, "r²SCAN": 5.9, "PBEsol": 2.1, "LDA": -1.7, "HSE06": 9.4, "methods_agree_on_the_sign": "too close to tell"}, "tetragonal (P4₂/nmc)": {"r²SCAN+rVV10": -35.8, "r²SCAN": -35.2, "PBEsol": -34.0, "LDA": -45.9, "HSE06": -34.2, "methods_agree_on_the_sign": "yes"}}, "lowest_of_these": {"r²SCAN+rVV10": "tetragonal", "r²SCAN": "monoclinic", "PBEsol": "monoclinic or tetragonal (within 2 meV)", "LDA": "tetragonal", "HSE06": "monoclinic"}, "r²SCAN+rVV10_over_the_polar_phase_in_two_other_quasi_random_arrangements_searched_once_meV_per_formula_unit": [{"monoclinic": -8.3, "antipolar": 21.2, "tetragonal": -3.1}, "no polar phase was found"], "changes": {"from": "ZrO2, stress-free", "the monoclinic (P2₁/c) phase's energy over the polar phase's, in meV per formula unit": {"r²SCAN+rVV10": 6.7, "r²SCAN": 6.7, "PBEsol": 17.3, "LDA": 21.1, "HSE06": 5.8, "methods_agree_on_the_sign": "yes"}, "the antipolar orthorhombic (Pbca) phase's energy over the polar phase's, in meV per formula unit": {"r²SCAN+rVV10": 13.9, "r²SCAN": 15.9, "PBEsol": 13.3, "LDA": 11.5, "HSE06": 16.8, "methods_agree_on_the_sign": "yes"}, "the tetragonal (P4₂/nmc) phase's energy over the polar phase's, in meV per formula unit": {"r²SCAN+rVV10": -62.6, "r²SCAN": -65.6, "PBEsol": -60.0, "LDA": -56.0, "HSE06": -65.9, "methods_agree_on_the_sign": "yes"}, "the polar phase's gap, in eV": {"r²SCAN+rVV10": -1.49, "r²SCAN": -1.46, "PBEsol": -1.34, "LDA": -1.43, "HSE06": -1.58, "methods_agree_on_the_sign": "yes"}, "the polar phase's last filled and first empty levels, in eV": {"HSE06": [0.08, -1.5]}}, "phases": {"polar orthorhombic (Pca2₁)": {"search": "PET-MAD relaxed 51 starts, of which 51 kept this phase, and r²SCAN+rVV10 refined 2.", "r²SCAN+rVV10": {"a_b_c_A": [5.349, 5.141, 5.156], "volume_per_cation_site_A3": 35.45, "by_element": {"La": {"coordination": 6.8, "bond_A": 2.388, "bader_charge_e": 2.16}, "Zr": {"coordination": 6.5, "bond_A": 2.145, "bader_charge_e": 2.68}, "W": {"coordination": 5.2, "bond_A": 1.907, "bader_charge_e": 3.1}, "O": {"coordination": 3.1, "bond_A": 2.129, "bader_charge_e": -1.32}}, "mean_anion_shifts_from_fluorite_A": {"tetragonal_along_a": 0.359, "polar_along_c": 0.255, "antipolar_along_c": 0.252}, "rms_shift_from_the_pure_phase_A": 0.18}, "r²SCAN": {"a_b_c_A": [5.374, 5.153, 5.172]}, "PBEsol": {"a_b_c_A": [5.33, 5.129, 5.145]}, "LDA": {"a_b_c_A": [5.277, 5.09, 5.107]}, "gap_eV": {"r²SCAN+rVV10": 2.91, "r²SCAN": 2.94, "PBEsol": 2.53, "LDA": 2.47, "HSE06": 3.94}}, "monoclinic (P2₁/c)": {"search": "PET-MAD relaxed 51 starts, of which 50 kept this phase, and r²SCAN+rVV10 refined 2.", "r²SCAN+rVV10": {"a_b_c_A": [5.466, 5.221, 5.173], "angles_deg": [90.0, 90.0, 96.6], "volume_per_cation_site_A3": 36.66, "by_element": {"La": {"coordination": 6.9, "bond_A": 2.401, "bader_charge_e": 2.16}, "Zr": {"coordination": 6.1, "bond_A": 2.127, "bader_charge_e": 2.68}, "W": {"coordination": 5.6, "bond_A": 1.907, "bader_charge_e": 3.15}, "O": {"coordination": 2.9, "bond_A": 2.113, "bader_charge_e": -1.32}}}, "r²SCAN": {"a_b_c_A": [5.497, 5.238, 5.188], "angles_deg": [90.0, 90.0, 96.7]}, "PBEsol": {"a_b_c_A": [5.444, 5.215, 5.179], "angles_deg": [90.0, 90.0, 97.4]}, "LDA": {"a_b_c_A": [5.382, 5.175, 5.136], "angles_deg": [90.0, 90.0, 97.4]}, "gap_eV": {"r²SCAN+rVV10": 3.19, "r²SCAN": 3.23, "PBEsol": 2.79, "LDA": 2.69, "HSE06": 4.22}, "last_filled_and_first_empty_levels'_shifts_from_the_polar_phase_eV": {"HSE06": [-0.1, 0.17]}}, "antipolar orthorhombic (Pbca)": {"search": "PET-MAD relaxed 51 starts, of which 51 kept this phase, and r²SCAN+rVV10 refined 2.", "r²SCAN+rVV10": {"a_b_c_A": [5.32, 5.115, 5.153], "volume_per_cation_site_A3": 35.06, "by_element": {"La": {"coordination": 6.9, "bond_A": 2.388, "bader_charge_e": 2.16}, "Zr": {"coordination": 6.6, "bond_A": 2.152, "bader_charge_e": 2.68}, "W": {"coordination": 5.8, "bond_A": 1.943, "bader_charge_e": 3.11}, "O": {"coordination": 3.1, "bond_A": 2.138, "bader_charge_e": -1.32}}}, "r²SCAN": {"a_b_c_A": [5.331, 5.133, 5.17]}, "PBEsol": {"a_b_c_A": [5.303, 5.105, 5.142]}, "LDA": {"a_b_c_A": [5.262, 5.064, 5.1]}, "gap_eV": {"r²SCAN+rVV10": 2.82, "r²SCAN": 2.86, "PBEsol": 2.47, "LDA": 2.42, "HSE06": 3.85}, "last_filled_and_first_empty_levels'_shifts_from_the_polar_phase_eV": {"HSE06": [0.06, -0.03]}}, "tetragonal (P4₂/nmc)": {"search": "PET-MAD relaxed 51 starts, of which 51 kept this phase, and r²SCAN+rVV10 refined 2.", "r²SCAN+rVV10": {"a_b_c_A": [5.305, 5.175, 5.141], "volume_per_cation_site_A3": 35.28, "by_element": {"La": {"coordination": 7.6, "bond_A": 2.42, "bader_charge_e": 2.16}, "Zr": {"coordination": 6.4, "bond_A": 2.151, "bader_charge_e": 2.69}, "W": {"coordination": 5.1, "bond_A": 1.877, "bader_charge_e": 3.13}, "O": {"coordination": 3.0, "bond_A": 2.132, "bader_charge_e": -1.32}}, "rms_shift_from_the_pure_phase_A": 0.29, "share_of_Hf_and_Zr_with_eight_bonds_of_those_that_vacancies_allow": 0.62}, "r²SCAN": {"a_b_c_A": [5.358, 5.181, 5.162]}, "PBEsol": {"a_b_c_A": [5.281, 5.161, 5.129]}, "LDA": {"a_b_c_A": [5.182, 5.136, 5.092]}, "gap_eV": {"r²SCAN+rVV10": 3.36, "r²SCAN": 3.45, "PBEsol": 2.97, "LDA": 2.97, "HSE06": 4.41}, "last_filled_and_first_empty_levels'_shifts_from_the_polar_phase_eV": {"HSE06": [-0.07, 0.4]}}, "non-polar orthorhombic (Pbcn)": {"search": "PET-MAD relaxed 27 starts, of which 0 kept this phase, and r²SCAN+rVV10 refined 2.", "not_found": "In r²SCAN+rVV10 it relaxed to a structure nearer to the tetragonal phase. It ended 0.30 Å rms from the pure tetragonal phase, with 1 atom over 0.7 Å from its sites, and 25% of the way to the Pbcn phase. That end lies at -32.9 meV per formula unit from the polar phase."}}, "r²SCAN+rVV10_structure_of_the_polar_phase": {"cell_A": [[10.698, 0.0, 0.0], [0.0, 10.283, 0.0], [0.0, 0.0, 10.313]], "fractional_positions": {"La": "0.0106 0.0000 0.9952; 0.5015 0.4995 0.5104; 0.4930 0.7537 0.7545; 0.7403 0.5025 0.2515", "Zr": "0.0121 0.0100 0.5027; 0.9862 0.2423 0.2507; 0.9908 0.2472 0.7491; 0.0148 0.5062 0.9977; 0.0132 0.5166 0.4993; 0.9810 0.7451 0.2561; 0.9815 0.7428 0.7464; 0.2280 0.0027 0.2563; 0.2356 0.0112 0.7462; 0.2613 0.2436 0.9911; 0.2614 0.2392 0.4996; 0.2316 0.5151 0.7462; 0.2702 0.7423 0.0034; 0.2599 0.7462 0.4989; 0.5244 0.0069 0.0021; 0.5093 0.0024 0.4981; 0.4869 0.2391 0.7543; 0.5120 0.5067 0.9931; 0.4871 0.7436 0.2453; 0.7408 0.0053 0.2510; 0.7360 0.0165 0.7431; 0.7699 0.2410 0.0003; 0.7754 0.2474 0.5083; 0.7395 0.5072 0.7532; 0.7639 0.7346 0.9960; 0.7603 0.7469 0.4996", "W": "0.2329 0.5099 0.2455; 0.4885 0.2262 0.2547", "O": "0.1462 0.1507 0.1334; 0.1126 0.1444 0.3800; 0.1380 0.1440 0.6226; 0.1282 0.1553 0.8674; 0.0724 0.4216 0.1880; 0.1939 0.4147 0.4076; 0.0784 0.4060 0.6636; 0.1800 0.4070 0.9234; 0.1510 0.6325 0.1312; 0.1123 0.6413 0.3713; 0.1274 0.6495 0.6227; 0.1111 0.6394 0.8755; 0.0764 0.8971 0.1882; 0.1753 0.9109 0.4290; 0.0627 0.9128 0.6789; 0.1946 0.8930 0.9087; 0.3973 0.1316 0.1311; 0.3625 0.0992 0.3713; 0.3861 0.1213 0.6190; 0.3685 0.1003 0.8780; 0.3019 0.3682 0.1729; 0.4236 0.3197 0.3910; 0.3283 0.3565 0.6563; 0.4251 0.3390 0.9266; 0.3831 0.5971 0.1322; 0.3436 0.6102 0.3597; 0.3577 0.6182 0.6279; 0.3618 0.6011 0.8843; 0.3180 0.8456 0.1829; 0.4310 0.8369 0.4281; 0.3152 0.8664 0.6534; 0.4344 0.8396 0.9616; 0.6398 0.1400 0.1259; 0.6014 0.1410 0.3611; 0.6399 0.1582 0.6199; 0.6147 0.1417 0.8740; 0.5460 0.3701 0.1761; 0.6768 0.3883 0.4353; 0.5736 0.4070 0.7138; 0.6814 0.4048 0.9505; 0.6185 0.6446 0.1194; 0.6141 0.6638 0.3763; 0.6519 0.6365 0.6268; 0.6268 0.6296 0.8818; 0.5696 0.9134 0.1822; 0.6810 0.9200 0.4303; 0.5702 0.9376 0.6699; 0.6753 0.9030 0.9175; 0.8803 0.1079 0.1374; 0.8628 0.1170 0.3785; 0.8918 0.1121 0.6275; 0.8580 0.1201 0.8663; 0.8443 0.3398 0.1559; 0.9348 0.3545 0.4179; 0.8302 0.3487 0.6744; 0.9382 0.3431 0.9196; 0.8993 0.6230 0.1182; 0.8714 0.6217 0.3856; 0.8886 0.6093 0.6274; 0.8667 0.5941 0.8775; 0.8169 0.8451 0.1695; 0.9244 0.8561 0.4191; 0.8151 0.8494 0.6696; 0.9143 0.8260 0.9102"}}, "notes_on_the_results": {"doubts": ["The cell that is listed as the monoclinic phase is strongly distorted, and lies 43% of the way to the tetragonal phase.", "The cell that is listed as tetragonal is so only on average. It has distorted with the cell's own period, and only 62% of the Hf and Zr that could have eight bonds keep them. An undistorted tetragonal phase would lie higher."]}, "run_times": ["one phase's search with PET-MAD, and its r²SCAN+rVV10 relaxations in our DFT code, 20 runs (96 atoms): 143 to 727 s each on 8 vCPUs (AMD EPYC, AMD EPYC 9755, Intel Xeon).", "tighter r²SCAN+rVV10 relaxations of the phases in our DFT code, 11 runs (96 atoms): 49 to 149 s each on 8 vCPUs (AMD EPYC 9755, Intel Xeon 6975P-C).", "r²SCAN+rVV10 single points in our DFT code, with a search for lower electronic states and Bader charges (96 atoms): 1,828 s on 8 vCPUs (AMD EPYC 9755).", "the phases, bands and saddle relaxed again in r²SCAN, in our DFT code, with steps from PET-MAD (96 atoms): 1,341 s on 8 vCPUs (AMD EPYC 9755).", "tighter r²SCAN relaxations of the phases in our DFT code (96 atoms): 316 s on 8 vCPUs (AMD EPYC 9755).", "r²SCAN single points in our DFT code, with a search for lower electronic states (96 atoms): 592 s on 8 vCPUs (AMD EPYC 9755).", "the phases, bands and saddle relaxed again in PBEsol, in our DFT code, with steps from PET-MAD (96 atoms): 1,589 s on 8 vCPUs (AMD EPYC 9755).", "tighter PBEsol relaxations of the phases in our DFT code (96 atoms): 193 s on 8 vCPUs (AMD EPYC 9755).", "PBEsol single points in our DFT code, with a search for lower electronic states (96 atoms): 173 s on 8 vCPUs (AMD EPYC 9755).", "the phases, bands and saddle relaxed again in LDA, in our DFT code, with steps from PET-MAD (96 atoms): 1,439 s on 8 vCPUs (AMD EPYC 9755).", "tighter LDA relaxations of the phases in our DFT code (96 atoms): 183 s on 8 vCPUs (AMD EPYC 9755).", "LDA single points in our DFT code, with a search for lower electronic states (96 atoms): 147 s on 8 vCPUs (AMD EPYC 9755).", "HSE06 single points in our DFT code, with a search for lower electronic states, 2 runs (96 atoms): 29 to 55 s each on one H100.", "r²SCAN+rVV10 single points in our DFT code, with a search for lower electronic states (96 atoms): 245 s on 8 vCPUs (AMD EPYC 9755)."]}